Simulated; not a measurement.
{"formula": "YCl3", "space_group": "C2/m", "property": "relaxed structure and ground state", "method": {"name": "HSEsol", "program": "dft", "in_general": "The crystal is relaxed with density functional theory in a plane-wave PAW code, using HSEsol, a hybrid of PBEsol with a quarter of exact exchange at short range, with spin. DFT starts from a learned potential's guess (PET-MAD or PET-OMat) where that lies near the starting structure, and from the starting structure too where the guess goes far. A few collinear magnetic orders are tried wherever a moment survives, and the relaxation keeps the starting symmetry unless such an order lowers it. All this is at 0 K, for perfectly ordered crystals, without zero-point energy, spin–orbit coupling, a Hubbard U or long-range dispersion forces. Here r²SCAN relaxes each crystal first and searches its magnetic orders. HSEsol then relaxes it again on a coarser k-mesh, and its energy is corrected to the usual mesh by the change that r²SCAN shows between the two. In HSE06, where we tested it, that leaves an error of about 2 meV per atom in an insulator, and up to 20 in a metal. Where both functionals give a crystal no moments and a gap of over 0.15 eV, and r²SCAN shows that the coarser mesh displaces its structure, that is corrected in the same way.", "caveats": ["HSEsol keeps HSE06's screening length, which HSE06's authors chose partly by its agreement with 13 solids' measured band gaps, and this crystal may have been among them."]}, "values": {"volume_Å3_per_atom": 32.78, "density_g_per_cm3": 2.47, "formation_energy_eV_per_atom": -2.521, "band_gap_eV": 6.29, "least_direct_gap_eV": 6.38, "magnetic_order": "none"}, "structure": {"cell": {"a": 6.889, "b": 11.909, "c": 6.76, "beta": 108.97}, "sites": [["Y", "4g", 0, 0.1666, 0], ["Cl", "4i", 0.2003, 0, 0.2315], ["Cl", "8j", 0.2407, 0.1856, 0.7699]], "relaxed_in": "HSEsol", "starting_structure": "a measured one from the Crystallography Open Database", "before_relaxation": {"space_group": "C2/m", "cell": {"a": 6.92, "b": 11.94, "c": 6.44, "beta": 111}, "sites": [["Y", "4g", 0, 0.166, 0], ["Cl", "4i", 0.211, 0, 0.247], ["Cl", "8j", 0.229, 0.179, 0.76]]}}, "measured": ["Measured at an unlisted temperature: a = 6.920 Å, b = 11.940 Å, c = 6.440 Å and β = 111.00° (Templeton and Carter, Journal of Physical Chemistry 58, 940, 1954; COD 1528118). The relaxed volume is 5.6% larger. In the measured cell, the relaxed fractional coordinates put every atom within 0.12 Å of its measured place."], "notes_on_the_results": {"notes": ["Relaxed YCl₃: space group C2/m, 8 atoms in the primitive cell, 32.78 Å³ per atom, 2.47 g/cm³", "Neighbours: Y has 6 Cl (2 at 2.62 and 4 at 2.63 Å) [YCl₆ octahedron, angles 82 to 96°]. Cl1 has 2 Y at 2.62 Å (98° apart). Cl2 has 2 Y at 2.63 Å (98° apart). The shortest Y–Y distance is 3.97 Å.", "The strongest bonds, judged by their lengths, form layers, and the shortest contact between those is Cl–Cl at 4.00 Å.", "Formation energy: −2.521 eV per atom, from hcp Y (space group P6_3/mmc, ferromagnetic in the lowest state that our search found in HSEsol, unlike the real metal) and Cl₂ molecules.", "Magnetism: no moments.", "r²SCAN had relaxed the crystal to 32.09 Å³ per atom.", "Band gap (HSEsol): 6.29 eV, indirect, from a point near k = (0, 0.33, 0) to the zone-boundary point k = (0, 1, 0). The least direct gap is 6.38 eV, at the zone-boundary point k = (0, 1, 0). On this structure r²SCAN's gap is 5.50 eV, and its least direct gap is 5.58 eV. Here k is in the reciprocal axes of the conventional cell."]}, "run_times": {"this_calculation": ["r²SCAN single point, 3 runs (8 atoms): from 4 s (18 k-points) to 12 s (36 k-points, spin-polarised) on 4 vCPUs (AMD EPYC), summing to 25 s.", "r²SCAN relaxation (8 atoms, 36 k-points, 6 steps): 11 s on 4 vCPUs (AMD EPYC).", "r²SCAN relaxation (8 atoms, 180 k-points, 2 steps): 17 s on 16 vCPUs (Intel Xeon).", "HSEsol relaxation (8 atoms, 18 k-points, 10 steps): 99 s on 16 vCPUs (AMD EPYC).", "r²SCAN single point with band energies, 2 runs (8 atoms, 36 k-points): 5 s (bands at 15 k-points) and 9 s (bands at 69 k-points) on 4 vCPUs (AMD EPYC).", "HSEsol single point with band energies (8 atoms, 3×3×3 k-mesh, bands at 5 k-points): 33 s on 16 vCPUs (Intel Xeon).", "Together these used 43 vCPU-minutes."]}}